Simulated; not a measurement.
{"formula": "Fe3Ga", "space_group": "Pm-3m", "property": "plasma frequency and Fermi velocity", "method": {"name": "r²SCAN", "program": "The DFT code and BoltzTraP2 26.3.1", "known_error": "In our tests on 28 metals, its plasma frequencies missed the measured ones by 13% in the median and were mostly too high, most of all in the magnets Fe and FeSn, at 1.7 and 2.6 times the measured."}, "notes": ["BoltzTraP2 interpolated the bands from 168 irreducible k-points. The sums over the Fermi surface are at 300 K, without spin–orbit coupling. The plasma frequency is Drude's, unscreened. All electrons are taken to have one mean free path λ, which isn't calculated. Correlations that make electrons heavier are left out.", "These are the figures of the magnetic order that is given, and can change much with that order.", "The remaining notes are on the crystal's structure and ground state.", "r²SCAN can give a metal moments that are too large, or that the real one lacks, and can choose the wrong order."], "caution": "The crystal's structure or ground state is in some doubt; see the notes after the results.", "structure": {"cell": {"a": 3.642}, "sites": [["Fe", "3c", 0, 0.5, 0.5], ["Ga", "1a", 0, 0, 0]], "relaxed_in": "r²SCAN", "starting_structure": "a measured one from the Crystallography Open Database"}, "values": {"plasma_frequency_eV": 3.73, "rms_fermi_velocity_1e5_m_per_s": 4.09, "resistivity_times_mean_free_path_1e-16_ohm_m2": 16.3, "spin_polarisation_of_current_percent": 13}, "ground_state": {"method": "r²SCAN", "program": "dft", "energy_above_hull_meV_per_atom": 0, "magnetic_order": "ferromagnetic"}, "notes_on_the_results": {"notes": ["The mean plasma frequency is 2.80 eV for the majority spin and 2.46 eV for the minority spin, which add in squares. In these sums the two spins have 0.10 and 0.28 states per eV and atom, with root-mean-square velocities of 6.03 and 3.13 × 10⁵ m/s. With one relaxation time, the current's spin polarisation is 13%, in favour of the majority spin.", "The remaining notes are on the crystal's structure and ground state.", "Only estimates put some other structures of this formula higher, so one may still be lower. They rest partly on a stored DFT result in the DFT code's r²SCAN, and partly on a structure that a learned potential relaxed, and DFT didn't."]}, "run_times": {"this_property": ["r²SCAN single point with band energies, 3 runs (4 atoms, 4,394 k-points, spin-polarised): from 32 s (bands at 70 k-points) to 46 s (bands at 320 k-points) on 4 vCPUs, summing to 1.9 min.", "BoltzTraP2, band interpolation and Boltzmann transport, 2 runs (4 atoms, 7 bands): 21 s (70 irreducible k-points) and 22 s (168 irreducible k-points) on 4 vCPUs (AMD EPYC).", "Together these used 10 vCPU-minutes."]}}